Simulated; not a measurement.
{"formula": "Y2Ni2Pt5Cu", "space_group": "P4/mbm", "property": "magnetocrystalline anisotropy and orbital moments", "method": {"name": "r²SCAN with spin–orbit coupling, in the projected form, by second variation, summed by tetrahedra, without the spins' canting", "program": "dft", "known_error": "On 20 ferromagnetic metals in our tests, given their measured structures and orders, it had the measured easy direction for 16 and the anisotropy constant within a factor of two for 10, but another order can reverse its sign. r²SCAN has no unique form for spins that can tilt. On 60 random magnets with small cells, in the DFT code but with smearing, older PAW data and coarser k-meshes, the spin–orbit part in its multicollinear form, which we trust less, differed from the projected form's by a median of 21%, and had the other sign for 6."}, "notes": ["The anisotropy is for 0 K, and includes the dipolar energy. We haven't tested the orbital moments against measurements.", "An element's sites are numbered as they come in the structure.", "The remaining notes are on the crystal's structure and ground state.", "r²SCAN can give a metal moments that are too large, or that the real one lacks, and can choose the wrong order."], "caution": "Some of these results are doubtful; see the notes after them.", "values": {"anisotropy_constant_MJ_per_m3": 0.041, "anisotropy_energy_meV_per_magnetic_atom": 0.021, "easy_axis": "c", "direction_is_clear_of_the_k_point_error": false, "spin_magnetisation_T": 0.1, "orbital_moments_μB": {"spins along c": {"Y": -0.003, "Ni": 0.006, "Pt1": 0.032, "Pt2": 0.032, "Cu": 0.0}, "spins along a": {"Y": 0.001, "Ni": -0.007, "Pt1": 0.034, "Pt2": 0.041, "Cu": -0.007}}}, "structure": {"cell": {"a": 9.114, "c": 3.883}, "sites": [["Y", "4g", 0.1761, 0.6761, 0], ["Ni", "4g", 0.3764, 0.8764, 0], ["Pt", "2c", 0, 0.5, 0.5], ["Pt", "8j", 0.0655, 0.2033, 0.5], ["Cu", "2a", 0, 0, 0]], "relaxed_in": "r²SCAN", "starting_structure": "a calculated one from the Alexandria database"}, "ground_state": {"method": "r²SCAN", "program": "dft", "energy_above_hull_meV_per_atom": 37, "magnetic_order": "ferromagnetic"}, "notes_on_the_results": {"notes": ["Spin–orbit coupling is added to the collinear state by second variation. In r²SCAN the spin moments within atomic spheres are Ni 0.50, Pt1 0.12, Pt2 0.12, Cu 0.04 μB.", "The easy axis comes out as c. Spins at right angles to it, along a, cost 0.0207 meV per magnetic atom more, so K = 0.041 MJ/m³, to within about 0.071 from the k-points and how they are summed. K is too near its error, so which direction is easier isn't settled.", "In meV per magnetic atom, the energy along a less that along c is made of −0.0263 from spin–orbit coupling in second variation with smearing, +0.0458 from removing the smearing and +0.0012 from the dipolar fields between the atoms (without a sample's shape). Half the change in each element's spin–orbit energy is Y −0.0070, Ni +0.3246, Pt −0.3344, Cu −0.0362. That splits what two elements cause together equally between them, and would add up to the first part if second order were exact. The shares leave out what removing the smearing adds, so they are at best a rough guide to which element causes the anisotropy.", "Orbital moments are means over a site's atoms, projected on orthogonalised (Löwdin) atomic orbitals, in second variation, and positive where parallel to the atom's spin.", "The anisotropy field 2|K|/M would be 1.04 T and the hardness 2.28, but no field, magnetic hardness or energy product is given as a value, since K's sign isn't settled.", "The elements' parts nearly cancel, so second variation may be far off a self-consistent result.", "The dipolar part is summed over the spin density of the run without spin–orbit coupling. It leaves out each atom's field on itself, taking an atom to be all the points that lie nearest to it. With touching spheres as the atoms, it would be +0.0013 meV per magnetic atom, in place of +0.0012.", "In its projected form, r²SCAN sees the spin density only along the direction that is being tested, so a tilt of the spins away from that direction has no exchange field. Symmetry lets the spins cant when they lie along some of these directions. The projected form leaves out the energy of that canting, which can exceed the whole anisotropy, and reverse its sign.", "By the DFT code's own check, second variation's spin–orbit part may be off even in sign, through terms of higher order in the coupling or too coarse a k-mesh.", "The finest k-mesh has 4,320 points. The directions' energies are summed on it by tetrahedra, which have no smearing but converge more slowly with the k-mesh. The density, the spin and orbital moments and the elements' shares have a Gaussian smearing of 0.1 eV. The PAW data and the cutoff, of 627 eV, are the defaults of the DFT code."]}, "run_times": {"this_property": ["r²SCAN single point (20 atoms, 160 k-points, spin-polarised): 56 s on 8 vCPUs (Intel Xeon).", "NumPy and SciPy, dipolar sum over the spin density: 16 s on 8 vCPUs (Intel Xeon).", "r²SCAN single point with force-theorem magnetic anisotropy, continued from the converged state, 2 runs (20 atoms, 160 k-points, spin-polarised): 8.2 min (1,280-point k-mesh for the non-self-consistent bands) and 23 min (4,320-point k-mesh for the non-self-consistent bands) on 8 vCPUs (Intel Xeon).", "Together these used 4.4 vCPU-hours."]}}